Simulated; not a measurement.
{"material": "amorphous As₂₂Ge₂₁Se₅₁S₆", "family": "infrared chalcogenide glasses", "design": {"base": "Se", "second": "Ge", "second_percent": 21, "third": "As", "third_percent": 22, "fourth": "S", "fourth_percent": 6}, "nominal_atomic_percent": {"As": 22.0, "Ge": 21.0, "S": 6.0, "Se": 51.0}, "method": "One cell of this glass, which learned potentials quenched from the melt and DFT then relaxed. One cell's values scatter about the glass's. The melts were cooled under a load, which was chosen to bring six trial glasses near their measured densities. So fast a quench leaves more disorder than a real glass has, and the composition may really crystallise or unmix. VASP then calculated the cells in r²SCAN+rVV10 at one k-point, without spin. A cell counts as relaxed if no force is over 0.15 eV/Å. A learned potential proposes how the ions follow a strain or a field, and directions in which it slides are pinned. That can leave one cell's modulus a fifth too high. The moduli are Voigt's averages, an upper bound. Neighbours are counted within 0.4 Å of the sum of their covalent radii but not across four-membered rings, and their means are over the atoms. The mean bond length averages each kind of bond's median. The formation energy is from the elements' crystals and molecules, whose runs had their own cutoff and k-meshes, with no correction. The electrons' responses are plain r²SCAN's. The spectrum is of independent electrons on a finer mesh, with the empty bands raised by HSE06's shift. Tauc's line is fitted where α is 100,000 to 400,000 per cm. The index is at 1550 nm, from that spectrum alone. The index leaves out the defects' absorption, below the Tauc gap or under 0.25 eV in r²SCAN. A nearly gapless cell's index can be a fifth from the others'.", "check_against_measurements": {"summary": "Against measurements on chalcogenide films and glasses, this method's mean error, and its root-mean-square error in a change, were: density 3% low and 4% (32 cases, and 1 with no value); Young's modulus 14% low and 20% (32 cases); index 7% high and 11% (18 cases); dielectric constant κ 4% high and 24% (8 cases, and 2 with no value); Tauc gap 22% low and 29% (27 cases). Over amorphous materials of all sorts, they were 1% high and 2% for 50 bond lengths, and 1% high and 13% for 53 coordination numbers. Between like materials the Tauc gap did no better than predicting no change. There were too few cases to judge dielectric constant κ. No formation energy or thermal conductivity was compared.", "properties": {"density": {"bar": "met", "least_change_taken_as_resolved": "10%"}, "Young's modulus": {"bar": "missed, with an error in a change of 20%, against a bar of 13% and 44% for predicting no change", "least_change_taken_as_resolved": "22%"}, "refractive index": {"bar": "missed, with an error in a change of 11%, against a bar of 3.5% and 22% for predicting no change", "least_change_taken_as_resolved": "13%"}, "mean bond length": {"bar": "missed, with an error in a change of 2.7% among films, against a bar of 2% and 22% for predicting no change", "least_change_taken_as_resolved": "4%"}, "mean coordination number": {"bar": "missed, with an error in a change of 13% (15% among films), against a bar of 10% and 69% for predicting no change", "least_change_taken_as_resolved": "17%"}}, "failed": {"Tauc gap, between like materials": "an error in a change of 29%, against a bar of 9% and 24% for predicting no change"}}, "atoms_in_the_cell": {"As": 22, "Ge": 21, "S": 6, "Se": 51}, "density_g_per_cm3": 4.252, "youngs_modulus_gpa": 18.917, "mean_coordination": 2.66, "mean_bond_length_angstrom": 2.409, "formation_energy_ev_per_atom": -0.124, "bulk_modulus_gpa": 15.591, "shear_modulus_gpa": 7.288, "failures": [], "structure_from_the_learned_potential": {"cubic_cell_side_angstrom": 14.188, "positions_angstrom": {"As": [[6.862, 4.746, 2.701], [6.476, 7.238, 12.777], [12.128, 12.597, 3.339], [8.58, 4.581, 0.945], [8.105, 1.349, 2.758], [9.753, 10.195, 0.952], [9.002, 0.588, 7.569], [1.402, 11.002, 10.024], [1.939, 11.436, 3.554], [13.004, 12.907, 11.93], [8.282, 3.358, 4.225], [10.224, 0.748, 5.411], [6.801, 0.65, 6.387], [12.496, 0.75, 6.449], [13.335, 9.221, 2.006], [10.198, 3.901, 2.73], [5.985, 4.789, 12.474], [12.418, 6.627, 9.956], [0.996, 2.395, 4.896], [1.997, 13.798, 0.744], [13.614, 6.806, 2.87], [3.493, 12.005, 1.701]], "Ge": [[13.813, 10.018, 13.07], [10.208, 3.104, 9.849], [7.883, 12.072, 12.688], [7.52, 8.263, 2.001], [1.921, 4.996, 13.74], [3.676, 4.645, 5.007], [13.394, 1.37, 11.287], [8.351, 6.393, 9.583], [13.359, 6.68, 13.415], [3.918, 13.952, 8.185], [2.978, 2.878, 1.99], [10.179, 0.618, 12.467], [5.713, 6.986, 5.373], [12.983, 7.14, 6.438], [3.609, 5.496, 11.949], [0.496, 9.255, 7.651], [4.69, 6.516, 9.104], [5.516, 12.944, 11.073], [8.083, 8.607, 7.484], [2.533, 0.661, 11.433], [4.83, 12.437, 4.977]], "S": [[5.717, 1.095, 8.345], [12.297, 2.544, 9.561], [7.691, 12.819, 10.589], [1.611, 4.427, 5.776], [3.614, 4.806, 1.125], [8.629, 6.364, 7.386]], "Se": [[1.248, 2.433, 12.295], [13.669, 13.415, 5.043], [1.323, 7.403, 14.023], [9.429, 10.013, 6.436], [11.918, 8.41, 12.809], [3.752, 1.24, 0.481], [4.418, 11.87, 9.263], [8.716, 2.192, 11.441], [12.891, 2.888, 5.349], [2.141, 12.828, 12.696], [13.577, 5.217, 11.516], [10.868, 13.243, 10.838], [7.135, 2.639, 0.911], [1.039, 7.786, 5.889], [5.58, 7.538, 0.815], [9.069, 10.061, 12.826], [11.775, 6.644, 4.456], [3.224, 13.92, 5.952], [2.978, 4.918, 9.749], [5.766, 8.855, 6.774], [13.195, 10.843, 10.618], [12.081, 1.694, 13.327], [8.858, 13.7, 14.134], [9.652, 7.746, 1.139], [7.682, 10.594, 2.212], [10.066, 12.686, 4.589], [5.46, 4.936, 6.596], [4.888, 1.029, 11.452], [9.162, 3.018, 7.702], [7.977, 8.675, 9.914], [12.507, 5.509, 1.132], [1.095, 11.523, 7.689], [4.429, 7.82, 11.609], [1.549, 8.595, 9.701], [5.115, 13.392, 2.834], [3.735, 10.35, 4.777], [1.555, 9.534, 2.178], [4.325, 2.637, 3.946], [6.834, 12.423, 6.221], [1.877, 0.521, 9.145], [12.317, 10.23, 3.923], [6.551, 4.862, 10.103], [3.864, 6.779, 3.928], [10.401, 1.593, 2.077], [12.557, 11.906, 14.073], [12.956, 5.326, 8.015], [10.234, 5.466, 10.76], [5.558, 11.714, 13.093], [7.758, 6.92, 4.061], [0.679, 2.802, 2.527], [12.304, 9.114, 7.584]]}}, "structure_relaxed_by_dft": {"cubic_cell_side_angstrom": 14.24, "positions_angstrom": {"As": [[6.888, 4.824, 2.739], [6.442, 7.415, 12.787], [12.203, 12.715, 3.399], [8.604, 4.656, 0.984], [7.979, 1.416, 2.682], [9.842, 10.165, 0.87], [9.027, 0.637, 7.623], [1.462, 10.973, 10.186], [1.984, 11.454, 3.568], [13.059, 13.005, 12.109], [8.251, 3.347, 4.242], [10.319, 0.768, 5.483], [6.814, 0.613, 6.452], [12.598, 0.724, 6.585], [13.445, 9.31, 1.929], [10.204, 3.879, 2.776], [6.125, 4.977, 12.429], [12.388, 6.671, 9.995], [1.026, 2.395, 5.009], [2.104, 13.84, 0.772], [13.699, 6.923, 2.878], [3.582, 12.014, 1.752]], "Ge": [[13.78, 10.044, 13.247], [10.23, 3.167, 9.842], [8.003, 12.149, 12.726], [7.504, 8.239, 1.939], [1.793, 4.989, 13.801], [3.638, 4.731, 4.969], [13.501, 1.305, 11.168], [8.365, 6.458, 9.506], [13.385, 6.692, 13.455], [3.981, 13.913, 8.287], [2.931, 2.822, 2.038], [10.258, 0.659, 12.469], [5.696, 7.072, 5.383], [12.956, 7.242, 6.437], [3.61, 5.516, 12.079], [0.443, 9.266, 7.776], [4.512, 6.776, 9.228], [5.599, 12.941, 11.122], [8.213, 8.599, 7.327], [2.557, 0.56, 11.525], [4.891, 12.419, 5.059]], "S": [[5.783, 1.014, 8.462], [12.304, 2.62, 9.539], [7.784, 12.905, 10.63], [1.504, 4.563, 5.573], [3.332, 4.858, 1.298], [8.646, 6.323, 7.316]], "Se": [[1.299, 2.354, 12.337], [13.732, 13.42, 5.196], [1.324, 7.463, 13.929], [9.545, 9.803, 6.034], [11.897, 8.41, 12.882], [3.847, 1.244, 0.527], [4.514, 11.818, 9.337], [8.776, 2.212, 11.439], [12.949, 2.848, 5.427], [2.218, 12.784, 12.808], [13.479, 5.189, 11.586], [10.96, 13.288, 10.894], [7.121, 2.73, 0.814], [0.998, 7.856, 5.962], [5.593, 7.316, 0.832], [9.223, 10.154, 12.77], [11.811, 6.74, 4.413], [3.332, 13.946, 6.036], [2.968, 4.984, 9.862], [5.859, 8.945, 6.767], [13.305, 10.94, 10.775], [12.223, 1.645, 13.299], [8.916, 13.83, 14.153], [9.6, 7.711, 1.009], [7.689, 10.573, 2.064], [10.162, 12.752, 4.683], [5.38, 5.043, 6.612], [4.903, 0.959, 11.52], [9.145, 3.078, 7.704], [8.139, 8.771, 9.761], [12.664, 5.498, 1.169], [1.177, 11.502, 7.85], [4.322, 7.931, 11.705], [1.454, 8.553, 9.846], [5.199, 13.383, 2.912], [3.745, 10.356, 4.86], [1.625, 9.585, 2.117], [4.311, 2.681, 3.99], [6.92, 12.418, 6.285], [1.893, 0.328, 9.237], [12.451, 10.312, 3.868], [6.454, 5.068, 10.019], [3.888, 6.861, 3.887], [10.313, 1.59, 2.061], [12.525, 11.962, 14.22], [12.838, 5.4, 7.991], [10.201, 5.548, 10.77], [5.688, 11.734, 13.16], [7.757, 6.938, 4.043], [0.666, 2.439, 2.61], [12.296, 9.218, 7.603]]}}, "run_times": ["melt and quench on a learned NEP in LAMMPS, and an anneal on PET-MAD-S 1.6, 6 runs (100 atoms): 971 to 1,393 s each on 4 vCPUs (AMD EPYC).", "r²SCAN+rVV10 relaxation in VASP, 6 runs (100 atoms): 366 to 2,819 s each on 16 vCPUs (AMD EPYC, Intel Xeon).", "r²SCAN response to a field in VASP, 4 runs (100 atoms): 2,347 to 2,617 s each on 16 vCPUs (AMD EPYC, Intel Xeon).", "r²SCAN+rVV10 force constants in VASP, 4 runs (100 atoms): 588 to 1,333 s each on 16 vCPUs (AMD EPYC).", "r²SCAN+rVV10 elastic constants in VASP, 6 runs (100 atoms): 796 to 1,674 s each on 16 vCPUs (AMD EPYC).", "HSE06 levels in VASP, 4 runs (100 atoms): 216 to 333 s each on 16 vCPUs (AMD EPYC).", "r²SCAN optical spectrum in VASP, 4 runs (100 atoms): 454 to 892 s each on 16 vCPUs (AMD EPYC, Intel Xeon)."]}